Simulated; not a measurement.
{"formula": "Sc5NiGa4", "space_group": "P4/mmm", "property": "optical response and colour of a metal", "method": {"name": "r²SCAN", "program": "dft", "known_error": "In our tests on 21 metals, its reflectance near 633 nm missed the measured one by 4 percentage points in the median, but by 19 to 28 in copper, TiN and AuAl₂, and in an earlier test by 38 in VN."}, "notes": ["The spectrum is that of independent particles, without local fields or spin–orbit coupling. The free electrons' damping isn't calculated, but taken as 0.1 eV. The transitions between bands are smeared by 0.1 eV, and their lifetimes, which would smooth peaks and dips, are left out.", "A reflectance is a flat surface's at normal incidence, and the colour is that of its mirror reflection in daylight. They and ε are means over polarisations. The film is free-standing and has that mean ε, and the sunlight is AM1.5G. The sphere is far smaller than the wavelength, and a value for a range is a mean over photon energy.", "The lowest plasmon is taken as the first energy at which ε₁ rises through zero with an ε₂ under 2, or under 5 if that zero is sharp. The strongest peak of energy loss can lie far higher. Over 8 eV ε₁ often grazes zero, so the plasmon can be many eV wide, and another zero could have counted. Its energy hasn't been tested against measurement."], "values": {"unscreened_plasma_energy_of_free_electrons_eV": 3.38, "least_unscreened_plasma_energy_over_polarisations_eV": 2.84, "polarisation_of_plasmon_and_onset": "across c", "lowest_plasmon_eV": 14.16, "interband_onset_eV": null, "reflectance_percent": {"450 nm": 52, "550 nm": 54, "633 nm": 55, "650 nm": 56}, "permittivity_at_633_nm": {"ε1": 0.3, "ε2": 22}, "interband_ε2": {"0.5 eV": 29, "0.75 eV": 36, "1 eV": 33, "1.25 eV": 35, "1.5 eV": 29, "2 eV": 22, "3 eV": 17, "5 eV": 8.5}, "colour_CIELAB": {"L*": 78, "a*": 0, "b*": 2, "C*": 2}, "sunlight_absorbed_by_an_opaque_piece_percent": 43, "daylight_through_a_10_nm_film_percent": 22, "width_of_hyperbolic_range_eV": 0.0, "absorption_of_a_small_sphere_in_water_um2_per_um3": {"400 to 700 nm": 14, "700 to 1350 nm": 4.3}, "mean_interband_ε2_from_800_to_2500_nm": 33}, "structure": {"cell": {"a": 3.272, "c": 16.827}, "sites": [["Sc", "1a", 0, 0, 0], ["Sc", "2g", 0, 0, 0.2065], ["Sc", "2g", 0, 0, 0.411], ["Ni", "1d", 0.5, 0.5, 0.5], ["Ga", "2h", 0.5, 0.5, 0.1032], ["Ga", "2h", 0.5, 0.5, 0.3092]], "relaxed_in": "r²SCAN", "starting_structure": "a calculated one from the Alexandria database"}, "ground_state": {"method": "r²SCAN", "program": "dft", "energy_above_hull_meV_per_atom": 59, "magnetic_order": "none"}, "notes_on_the_results": {"notes": ["The free electrons' plasma energy is 3.38 eV (3.6 across c and 2.8 along c). The plasmon is given for light polarised across c, where the crystal conducts best. That polarisation's ε₁ first rises through zero at 0.54 eV, but with an ε₂ of 33 that is too damped to count as a plasmon. The lowest zero that is sharp, or has little loss, is the plasmon at 14.16 eV.", "Up to 8 eV, the mean ε₂ of the transitions between bands has local peaks of 37 at 0.7 eV and 11 at 5.7 eV. For light polarised across c, the ε₂ of the transitions between bands is already over 1 at 0.3 eV, the lowest energy that is looked at, so no onset is given. A clear window, in which it stays under 1 just above the plasmon, is looked for only where the plasmon lies under 5 eV.", "At 633 nm, by axis, ε is 1.3 + 23i across c and −1.7 + 20i along c.", "The absorption of a small sphere of it in water has no strong, clear peak between 0.5 and 5 eV, but rises to 60 μm² per μm³ by 5 eV. The sphere's plasmon needs ε₁ near −3.5 and a small ε₂.", "From 1.21 eV to 2.27 eV, ε₁ is negative for one polarisation and positive for another, and that is the widest of several such stretches. But to count as hyperbolic it has to be larger in size than ε₂ in both, and no such range is 0.05 eV wide. Within that stretch it comes nearest at 1.36 eV, where ε is 8.5 + 31i across c and −4.3 + 35i along c."]}, "run_times": {"this_property": ["r²SCAN single point with independent-particle optics (10 atoms, 507 k-points, 149 bands, k·p interpolation between the k-points): 2.0 min on 4 vCPUs (AMD EPYC)."]}}